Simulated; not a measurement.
{"material": "RuAl(110) on MoN(0001) (δ-MoN structure)", "family": "metal films on ceramics with which they would react", "design": {"metal": "RuAl(110)", "substrate": "MoN(0001)"}, "interface": "RuAl(110) on MoN(0001) (δ-MoN structure)", "metal_structure": "caesium chloride", "model": "A clean film on a clean face, at 0 K. It is strained to a common cell with at least six of its atoms to a layer, and never to a smaller one or a multiple of that, even where the two lattices match, so it usually meets the face at many different sites. The work of adhesion is the work to part them, or twice the metal's surface energy if that is less. The contact angle follows from it by the Young–Dupré equation.", "method": "r²SCAN+rVV10 with PAW at 450 eV, in the DFT code. The learned potential PET-MAD searched for the face's reconstruction and the film's placing, and DFT relaxed the lowest that it found, with the ceramic's lower half held and the film's outer layers rigid. There is no dipole correction. Each material's crystal and surface energy, and an insulator's band edges, were calculated once beforehand, and aren't among this design's timed runs.", "check_against_measurements": {"summary": "This method failed its check. On 45 pairs that would react, changes in the work of adhesion were 1.3 J/m² from those of liquid drops, mostly read at second hand, where 0.45 was allowed and predicting none gives 0.94. Under half of the large changes had the right sign. The drops' works were divided by 0.78, for temperature. A real drop lies on the products of its reaction, while this film lies on the unreacted crystal. The angle was not scored, and the height and any barrier are unchecked.", "properties": {}}, "known_limit": "The work to part is the strained film's, while the metal's surface energy is the unstrained one. The contact angle, the cap on the work of adhesion and any interface energy therefore mix the two, and may be biased where the strain changes the film's area by over 5%, as it does in this cell. The size of that bias wasn't calculated.", "warnings": ["The film is perfectly ordered, and none of its elements is let gather at a face. Its contact angle is only formal."], "work_of_adhesion_J_per_m2": 3.42, "work_to_part_J_per_m2": 3.42, "work_to_part_before_sides_relax_J_per_m2": 4.08, "work_to_part_by_PET_MAD_J_per_m2": 2.89, "given_back_as_sides_relax_J_per_m2": {"film": 0.25, "ceramic": 0.42}, "contact_angle_degrees": 75, "metal_surface_energy_J_per_m2": 2.7, "ceramic_surface_energy_mean_of_both_faces_J_per_m2": 2.77, "first_layer_above_highest_ceramic_atom_angstrom": 1.38, "first_layer_to_nearest_ceramic_atom": {"Al–N": {"least_angstrom": 1.87, "mean_angstrom": 2.34, "film_atoms": 10, "film_atoms_near_the_least": 5, "near_means_within_angstrom": 0.35}, "Al–Mo": {"least_angstrom": 2.91, "mean_angstrom": 3.07, "film_atoms": 10, "film_atoms_near_the_least": 10, "near_means_within_angstrom": 0.35}, "Ru–N": {"least_angstrom": 1.91, "mean_angstrom": 2.18, "film_atoms": 10, "film_atoms_near_the_least": 9, "near_means_within_angstrom": 0.35}, "Ru–Mo": {"least_angstrom": 2.6, "mean_angstrom": 2.86, "film_atoms": 10, "film_atoms_near_the_least": 8, "near_means_within_angstrom": 0.35}}, "in_the_top_angstrom_of_a_cell_of_the_bare_face": "2 N", "area_angstrom2": 113.5, "film_principal_strains": [-0.0388, -0.0582], "angle_as_laid_between_film_shortest_in_plane_bond_and_face_shortest_repeat_degrees": 5.8, "k_mesh": [5, 2, 1], "crystals": ["MoN is indexed in P63mc, with a = 5.723 Å, c = 5.630 Å, as DFT relaxed it. It started from the Crystallography Open Database's entry 1532798, which PET-MAD relaxed first.", "RuAl is indexed in Pm-3m, with a = 2.977 Å, as DFT relaxed it. It started from the Crystallography Open Database's entry 1527371, which PET-MAD relaxed first."], "structure_relaxed_by_PET_MAD": {"cell_angstrom": [[5.723, 0.0, 0.0], [0.0, 19.827, 0.0], [0.0, 0.0, 29.759]], "elements": ["N", "N", "N", "N", "N", "N", "N", "N", "N", "N", "N", "N", "Mo", "Mo", "Mo", "Mo", "Mo", "Mo", "Mo", "Mo", "Mo", "Mo", "Mo", "Mo", "Mo", "Mo", "Mo", "Mo", "N", "N", "N", "N", "N", "N", "N", "N", "N", "N", "N", "N", "N", "N", "N", "N", "Mo", "Mo", "Mo", "Mo", "Mo", "Mo", "Mo", "Mo", "Mo", "Mo", "Mo", "Mo", "Mo", "Mo", "Mo", "Mo", "N", "N", "N", "N", "N", "N", "N", "N", "N", "N", "N", "N", "N", "N", "N", "N", "Mo", "Mo", "Mo", "Mo", "Mo", "Mo", "Mo", "Mo", "Mo", "Mo", "Mo", "Mo", "Mo", "Mo", "Mo", "Mo", "N", "N", "N", "N", "N", "N", "N", "N", "N", "N", "N", "N", "N", "N", "N", "N", "Mo", "Mo", "Mo", "Mo", "Mo", "Mo", "Mo", "Mo", "Mo", "Mo", "Mo", "Mo", "Mo", "Mo", "Mo", "Mo", "N", "N", "N", "N", "Al", "Al", "Al", "Al", "Al", "Al", "Al", "Al", "Al", "Al", "Ru", "Ru", "Ru", "Ru", "Ru", "Ru", "Ru", "Ru", "Ru", "Ru", "Al", "Al", "Al", "Al", "Al", "Al", "Al", "Al", "Al", "Al", "Ru", "Ru", "Ru", "Ru", "Ru", "Ru", "Ru", "Ru", "Ru", "Ru", "Al", "Al", "Al", "Al", "Al", "Al", "Al", "Al", "Al", "Al", "Ru", "Ru", "Ru", "Ru", "Ru", "Ru", "Ru", "Ru", "Ru", "Ru", "Al", "Al", "Al", "Al", "Al", "Al", "Al", "Al", "Al", "Al", "Ru", "Ru", "Ru", "Ru", "Ru", "Ru", "Ru", "Ru", "Ru", "Ru"], "positions_angstrom": [[2.853, 3.297, 5.509], [5.714, 8.253, 5.509], [2.853, 13.21, 5.509], [5.715, 18.167, 5.509], [1.432, 0.835, 5.507], [4.294, 5.792, 5.507], [1.432, 10.748, 5.507], [4.294, 15.705, 5.507], [1.422, 5.79, 5.5], [4.284, 10.746, 5.5], [1.422, 15.703, 5.5], [4.284, 0.833, 5.5], [5.722, -0.0, 6.669], [2.86, 4.956, 6.669], [5.722, 9.913, 6.669], [2.86, 14.87, 6.669], [4.248, 2.454, 6.607], [1.387, 7.411, 6.607], [4.248, 12.368, 6.607], [1.387, 17.324, 6.607], [1.474, 2.451, 6.612], [4.335, 7.408, 6.612], [1.474, 12.365, 6.612], [4.335, 17.321, 6.612], [2.859, 0.045, 6.61], [5.72, 5.002, 6.61], [2.859, 9.958, 6.61], [5.72, 14.915, 6.61], [0.003, 3.298, 7.914], [2.865, 8.255, 7.914], [0.003, 13.212, 7.914], [2.865, 18.168, 7.914], [1.44, 0.82, 8.093], [4.302, 5.777, 8.093], [1.44, 10.734, 8.093], [4.302, 15.69, 8.093], [4.271, 0.84, 8.061], [1.409, 5.797, 8.061], [4.271, 10.754, 8.061], [1.409, 15.71, 8.061], [2.863, 3.303, 8.106], [0.001, 8.26, 8.106], [2.863, 13.216, 8.106], [0.001, 18.173, 8.106], [5.654, 0.058, 9.484], [2.792, 5.015, 9.484], [5.654, 9.971, 9.484], [2.792, 14.928, 9.484], [1.321, 2.517, 9.449], [4.182, 7.473, 9.449], [1.321, 12.43, 9.449], [4.182, 17.387, 9.449], [0.048, 4.83, 9.457], [2.91, 9.787, 9.457], [0.048, 14.743, 9.457], [2.91, 19.7, 9.457], [4.413, 2.506, 9.453], [1.551, 7.462, 9.453], [4.413, 12.419, 9.453], [1.551, 17.376, 9.453], [2.862, 1.652, 10.747], [-0.0, 6.609, 10.747], [2.862, 11.566, 10.747], [0.0, 16.522, 10.747], [4.292, 4.131, 10.925], [1.43, 9.088, 10.925], [4.292, 14.044, 10.925], [1.43, 19.001, 10.925], [0.0, 1.651, 10.925], [2.862, 6.608, 10.925], [0.0, 11.565, 10.925], [2.862, 16.521, 10.925], [1.432, 4.131, 10.925], [4.293, 9.088, 10.925], [1.432, 14.044, 10.925], [4.293, 19.001, 10.925], [0.027, 19.752, 12.302], [2.895, 4.892, 12.322], [0.046, 9.839, 12.306], [2.892, 14.775, 12.312], [4.188, 2.476, 12.305], [1.328, 7.412, 12.268], [4.193, 12.373, 12.292], [1.322, 17.321, 12.285], [1.518, 2.473, 12.298], [4.398, 7.419, 12.305], [1.529, 12.378, 12.313], [4.39, 17.321, 12.297], [2.818, 0.138, 12.248], [5.676, 5.076, 12.289], [2.821, 10.04, 12.264], [5.691, 14.985, 12.269], [5.686, 3.311, 13.755], [2.859, 8.264, 13.662], [5.719, 13.195, 13.72], [2.845, 18.158, 13.615], [1.382, 0.858, 13.718], [4.287, 5.796, 13.765], [1.43, 10.757, 13.738], [4.278, 15.657, 13.75], [4.304, 0.838, 13.693], [1.435, 5.794, 13.697], [4.307, 10.745, 13.687], [1.443, 15.671, 13.711], [2.806, 3.356, 16.049], [5.681, 8.33, 16.173], [2.832, 13.223, 16.401], [5.676, 18.09, 16.08], [5.714, -0.023, 15.032], [2.853, 5.035, 15.073], [5.738, 9.956, 15.052], [2.852, 14.84, 15.063], [1.352, 2.477, 15.102], [4.252, 7.445, 15.098], [1.407, 12.367, 15.132], [4.221, 17.314, 15.025], [-0.026, 4.968, 15.158], [2.846, 9.879, 15.062], [-0.004, 14.83, 15.095], [2.796, -0.043, 14.977], [4.288, 2.444, 15.112], [1.41, 7.503, 14.995], [4.299, 12.387, 15.081], [1.47, 17.35, 15.036], [4.15, 0.549, 16.263], [1.39, 5.942, 16.304], [4.212, 10.676, 16.286], [1.374, 15.714, 16.372], [4.282, 32.98, 17.908], [4.253, 28.89, 17.752], [4.272, 24.913, 17.848], [4.313, 21.049, 18.006], [4.278, 36.83, 17.943], [7.118, 32.916, 17.932], [7.107, 28.948, 17.689], [7.096, 24.85, 17.995], [7.131, 20.95, 17.764], [7.157, 36.901, 17.934], [5.736, 34.886, 17.786], [5.67, 31.022, 17.581], [5.686, 26.85, 17.725], [5.71, 22.959, 17.493], [5.714, 19.0, 17.835], [2.819, 34.882, 17.778], [2.818, 30.942, 17.69], [2.793, 26.881, 17.482], [2.826, 22.957, 17.932], [2.925, 19.005, 17.515], [4.27, 34.874, 20.025], [4.271, 30.896, 19.949], [4.253, 26.947, 19.93], [4.302, 22.97, 20.019], [4.272, 19.015, 19.983], [7.136, 34.873, 20.012], [7.113, 30.895, 19.967], [7.135, 26.943, 19.95], [7.104, 22.974, 20.024], [7.156, 19.01, 19.958], [5.696, 32.889, 19.996], [5.691, 28.92, 19.874], [5.686, 24.964, 19.987], [5.728, 20.991, 19.991], [5.708, 36.86, 20.017], [2.838, 32.877, 19.985], [2.827, 28.92, 19.865], [2.844, 24.957, 19.988], [2.835, 20.985, 19.98], [2.842, 36.861, 19.978], [4.27, 32.886, 22.154], [4.27, 28.921, 22.154], [4.27, 24.956, 22.154], [4.27, 20.99, 22.154], [4.27, 36.852, 22.154], [7.132, 32.886, 22.154], [7.132, 28.921, 22.154], [7.132, 24.956, 22.154], [7.132, 20.99, 22.154], [7.132, 36.852, 22.154], [5.701, 34.869, 22.154], [5.701, 30.904, 22.154], [5.701, 26.938, 22.154], [5.701, 22.973, 22.154], [5.701, 19.008, 22.154], [2.839, 34.869, 22.154], [2.839, 30.904, 22.154], [2.839, 26.938, 22.154], [2.839, 22.973, 22.154], [2.839, 19.008, 22.154], [4.27, 34.869, 24.259], [4.27, 30.904, 24.259], [4.27, 26.938, 24.259], [4.27, 22.973, 24.259], [4.27, 19.008, 24.259], [7.132, 34.869, 24.259], [7.132, 30.904, 24.259], [7.132, 26.938, 24.259], [7.132, 22.973, 24.259], [7.132, 19.008, 24.259], [5.701, 32.886, 24.259], [5.701, 28.921, 24.259], [5.701, 24.956, 24.259], [5.701, 20.99, 24.259], [5.701, 36.852, 24.259], [2.839, 32.886, 24.259], [2.839, 28.921, 24.259], [2.839, 24.956, 24.259], [2.839, 20.99, 24.259], [2.839, 36.852, 24.259]]}, "structure_relaxed_by_DFT": {"cell_angstrom": [[5.723, 0.0, 0.0], [0.0, 19.827, 0.0], [0.0, 0.0, 29.759]], "elements": ["N", "N", "N", "N", "N", "N", "N", "N", "N", "N", "N", "N", "Mo", "Mo", "Mo", "Mo", "Mo", "Mo", "Mo", "Mo", "Mo", "Mo", "Mo", "Mo", "Mo", "Mo", "Mo", "Mo", "N", "N", "N", "N", "N", "N", "N", "N", "N", "N", "N", "N", "N", "N", "N", "N", "Mo", "Mo", "Mo", "Mo", "Mo", "Mo", "Mo", "Mo", "Mo", "Mo", "Mo", "Mo", "Mo", "Mo", "Mo", "Mo", "N", "N", "N", "N", "N", "N", "N", "N", "N", "N", "N", "N", "N", "N", "N", "N", "Mo", "Mo", "Mo", "Mo", "Mo", "Mo", "Mo", "Mo", "Mo", "Mo", "Mo", "Mo", "Mo", "Mo", "Mo", "Mo", "N", "N", "N", "N", "N", "N", "N", "N", "N", "N", "N", "N", "N", "N", "N", "N", "Mo", "Mo", "Mo", "Mo", "Mo", "Mo", "Mo", "Mo", "Mo", "Mo", "Mo", "Mo", "Mo", "Mo", "Mo", "Mo", "N", "N", "N", "N", "Al", "Al", "Al", "Al", "Al", "Al", "Al", "Al", "Al", "Al", "Ru", "Ru", "Ru", "Ru", "Ru", "Ru", "Ru", "Ru", "Ru", "Ru", "Al", "Al", "Al", "Al", "Al", "Al", "Al", "Al", "Al", "Al", "Ru", "Ru", "Ru", "Ru", "Ru", "Ru", "Ru", "Ru", "Ru", "Ru", "Al", "Al", "Al", "Al", "Al", "Al", "Al", "Al", "Al", "Al", "Ru", "Ru", "Ru", "Ru", "Ru", "Ru", "Ru", "Ru", "Ru", "Ru", "Al", "Al", "Al", "Al", "Al", "Al", "Al", "Al", "Al", "Al", "Ru", "Ru", "Ru", "Ru", "Ru", "Ru", "Ru", "Ru", "Ru", "Ru"], "positions_angstrom": [[2.853, 3.297, 5.509], [5.714, 8.253, 5.509], [2.853, 13.21, 5.509], [5.715, 18.167, 5.509], [1.432, 0.835, 5.507], [4.294, 5.792, 5.507], [1.432, 10.748, 5.507], [4.294, 15.705, 5.507], [1.422, 5.79, 5.5], [4.284, 10.746, 5.5], [1.422, 15.703, 5.5], [4.284, 0.833, 5.5], [5.722, -0.0, 6.669], [2.86, 4.956, 6.669], [5.722, 9.913, 6.669], [2.86, 14.87, 6.669], [4.248, 2.454, 6.607], [1.387, 7.411, 6.607], [4.248, 12.368, 6.607], [1.387, 17.324, 6.607], [1.474, 2.451, 6.612], [4.335, 7.408, 6.612], [1.474, 12.365, 6.612], [4.335, 17.321, 6.612], [2.859, 0.045, 6.61], [5.72, 5.002, 6.61], [2.859, 9.958, 6.61], [5.72, 14.915, 6.61], [0.003, 3.298, 7.914], [2.865, 8.255, 7.914], [0.003, 13.212, 7.914], [2.865, 18.168, 7.914], [1.44, 0.82, 8.093], [4.302, 5.777, 8.093], [1.44, 10.734, 8.093], [4.302, 15.69, 8.093], [4.271, 0.84, 8.061], [1.409, 5.797, 8.061], [4.271, 10.754, 8.061], [1.409, 15.71, 8.061], [2.863, 3.303, 8.106], [0.001, 8.26, 8.106], [2.863, 13.216, 8.106], [0.001, 18.173, 8.106], [5.654, 0.058, 9.484], [2.792, 5.015, 9.484], [5.654, 9.971, 9.484], [2.792, 14.928, 9.484], [1.321, 2.517, 9.449], [4.182, 7.473, 9.449], [1.321, 12.43, 9.449], [4.182, 17.387, 9.449], [0.048, 4.83, 9.457], [2.91, 9.787, 9.457], [0.048, 14.743, 9.457], [2.91, 19.7, 9.457], [4.413, 2.506, 9.453], [1.551, 7.462, 9.453], [4.413, 12.419, 9.453], [1.551, 17.376, 9.453], [2.862, 1.652, 10.747], [0.0, 6.609, 10.747], [2.862, 11.566, 10.747], [0.0, 16.522, 10.747], [4.292, 4.131, 10.925], [1.43, 9.088, 10.925], [4.292, 14.044, 10.925], [1.43, 19.001, 10.925], [0.0, 1.651, 10.925], [2.862, 6.608, 10.925], [0.0, 11.565, 10.925], [2.862, 16.521, 10.925], [1.432, 4.131, 10.925], [4.293, 9.088, 10.925], [1.432, 14.044, 10.925], [4.293, 19.001, 10.925], [0.026, 19.81, 12.264], [2.889, 4.935, 12.289], [0.041, 9.902, 12.26], [2.88, 14.842, 12.26], [4.236, 2.411, 12.277], [1.363, 7.35, 12.25], [4.227, 12.322, 12.273], [1.356, 17.269, 12.261], [1.467, 2.434, 12.266], [4.344, 7.382, 12.269], [1.472, 12.352, 12.28], [4.349, 17.298, 12.277], [2.84, 0.135, 12.264], [5.688, 5.083, 12.314], [2.834, 10.05, 12.285], [5.71, 14.976, 12.277], [5.701, 3.338, 13.739], [2.877, 8.278, 13.666], [5.726, 13.199, 13.748], [2.854, 18.176, 13.652], [1.384, 0.852, 13.737], [4.286, 5.813, 13.801], [1.442, 10.791, 13.779], [4.274, 15.66, 13.753], [4.3, 0.82, 13.708], [1.432, 5.797, 13.73], [4.289, 10.761, 13.715], [1.442, 15.669, 13.725], [2.865, 3.318, 16.004], [5.725, 8.379, 16.165], [2.808, 13.275, 16.425], [5.685, 18.082, 16.09], [5.718, -0.029, 15.031], [2.856, 5.062, 15.109], [5.731, 10.001, 15.037], [2.855, 14.855, 15.067], [1.387, 2.516, 15.069], [4.288, 7.481, 15.083], [1.381, 12.394, 15.18], [4.243, 17.312, 15.025], [-0.006, 4.997, 15.174], [2.863, 9.894, 15.072], [0.006, 14.86, 15.078], [2.813, -0.017, 15.004], [4.315, 2.438, 15.076], [1.394, 7.52, 14.981], [4.269, 12.398, 15.117], [1.455, 17.342, 15.034], [4.179, 0.6, 16.286], [1.39, 6.0, 16.34], [4.207, 10.692, 16.331], [1.389, 15.744, 16.38], [4.267, 32.966, 17.99], [4.251, 28.924, 17.876], [4.298, 24.968, 17.905], [4.318, 21.092, 18.026], [4.259, 36.852, 17.962], [7.132, 32.918, 18.006], [7.109, 28.971, 17.805], [7.077, 24.913, 18.032], [7.12, 20.98, 17.818], [7.157, 36.914, 17.94], [5.711, 34.876, 17.758], [5.679, 31.045, 17.591], [5.683, 26.924, 17.735], [5.724, 23.008, 17.45], [5.7, 19.016, 17.836], [2.834, 34.885, 17.781], [2.811, 30.934, 17.737], [2.819, 26.94, 17.477], [2.835, 23.021, 17.914], [2.896, 19.016, 17.479], [4.27, 34.9, 20.038], [4.274, 30.919, 19.997], [4.247, 26.97, 19.963], [4.313, 22.994, 20.03], [4.255, 19.039, 19.997], [7.13, 34.894, 20.028], [7.105, 30.918, 20.013], [7.136, 26.967, 19.981], [7.083, 23.001, 20.03], [7.154, 19.032, 19.973], [5.695, 32.913, 20.029], [5.692, 28.939, 19.938], [5.685, 25.003, 20.02], [5.724, 21.004, 20.009], [5.705, 36.883, 20.01], [2.836, 32.896, 20.018], [2.822, 28.948, 19.938], [2.842, 24.971, 19.997], [2.825, 21.025, 19.97], [2.834, 36.872, 19.993], [4.266, 32.909, 22.168], [4.266, 28.944, 22.168], [4.266, 24.978, 22.168], [4.266, 21.013, 22.168], [4.266, 36.874, 22.168], [7.128, 32.909, 22.168], [7.128, 28.944, 22.168], [7.128, 24.978, 22.168], [7.128, 21.013, 22.168], [7.128, 36.874, 22.168], [5.697, 34.892, 22.168], [5.697, 30.926, 22.168], [5.697, 26.961, 22.168], [5.697, 22.996, 22.168], [5.697, 19.03, 22.168], [2.835, 34.892, 22.168], [2.835, 30.926, 22.168], [2.835, 26.961, 22.168], [2.835, 22.996, 22.168], [2.835, 19.03, 22.168], [4.266, 34.892, 24.273], [4.266, 30.926, 24.273], [4.266, 26.961, 24.273], [4.266, 22.996, 24.273], [4.266, 19.03, 24.273], [7.128, 34.892, 24.273], [7.128, 30.926, 24.273], [7.128, 26.961, 24.273], [7.128, 22.996, 24.273], [7.128, 19.03, 24.273], [5.697, 32.909, 24.273], [5.697, 28.944, 24.273], [5.697, 24.978, 24.273], [5.697, 21.013, 24.273], [5.697, 36.874, 24.273], [2.835, 32.909, 24.273], [2.835, 28.944, 24.273], [2.835, 24.978, 24.273], [2.835, 21.013, 24.273], [2.835, 36.874, 24.273]]}, "notes_on_the_results": {"warnings": ["The ceramic's top, from which the height is taken, is at its highest N, and 0.21 Å above the bare face's. Of the atoms in its outer 1 Å, 4 of 8 N have risen by 0.12 to 0.36 Å. The rest have kept their heights within 0.1 Å.", "By PET-MAD's energies of known phases, these two would react, by 0.23 eV an atom. This is their contact before any new phase has grown."]}, "run_times": ["search of a film's placings with PET-MAD (208 atoms): 161 s on 16 vCPUs (Intel Xeon).", "r²SCAN+rVV10 relaxation of a slab, 5 runs (80 to 208 atoms): 162 to 1,503 s each on 16 vCPUs (Intel Xeon)."]}